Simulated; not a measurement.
{"formula": "Cu4(NH3)(CN2)2", "space_group": "P6_3mc", "property": "effective masses", "method": {"name": "r²SCAN without spin–orbit coupling or phonons, as the bare bands' conductivity masses, averaged over each edge's carriers at 300 K", "program": "The DFT code and BoltzTraP2 26.3.1", "known_error": "In our tests against HSE06 with spin–orbit coupling, r²SCAN's mean masses were 8% off for the electrons of 12 semiconductors and 13% off for the holes of nine, which were mostly too light."}, "notes": ["A carrier's mass is the harmonic mean over directions.", "The distance to the next band is the least at one k-point, among the states within 0.1 eV of the edge.", "Spin–orbit coupling splits a degenerate valence top, and can make the holes' density-of-states mass lighter.", "Coordinates of k are in the reciprocal axes of the conventional cell.", "The remaining notes are on the crystal's structure and ground state.", "The gap in r²SCAN is typically 20 to 30% too narrow, by our tests."], "values": {"electron_mass_mₑ": 1.3, "electron_masses_by_direction_mₑ": {"in the ab plane": 1.7, "along c": 0.88}, "electron_density_of_states_mass_mₑ": 3.4, "effective_density_of_conduction_states_at_300_K_per_cm3": 1.6e+20, "conduction_bottom_at": "near k = (0.12, 0, 0)", "distance_to_the_next_conduction_band_eV": 0.0, "hole_mass_mₑ": 1.6, "hole_masses_by_direction_mₑ": {"in the ab plane": 1.9, "along c": 1.3}, "hole_density_of_states_mass_mₑ": 2.7, "effective_density_of_valence_states_at_300_K_per_cm3": 1.1e+20, "valence_top_at": "Γ", "distance_to_the_next_valence_band_eV": 0.0}, "structure": {"cell": {"a": 5.616, "c": 10.948}, "sites": [["Cu", "2b", "1/3", "2/3", 0], ["Cu", "6c", 0.1678, 0.8322, 0.4826], ["C", "2a", 0, 0, 0.1874], ["C", "2b", "1/3", "2/3", 0.2758], ["N", "2a", 0, 0, 0.0704], ["N", "2a", 0, 0, 0.296], ["N", "2b", "1/3", "2/3", 0.1681], ["N", "2b", "1/3", "2/3", 0.3927], ["N", "2b", "1/3", "2/3", 0.8228], ["H", "6c", 0.2355, 0.7645, 0.7893]], "relaxed_in": "r²SCAN", "starting_structure": "a calculated one from the Open Quantum Materials Database"}, "ground_state": {"method": "r²SCAN", "program": "dft", "energy_above_hull_meV_per_atom": 180, "magnetic_order": "none"}, "notes_on_the_results": {"notes": ["Two bands meet at the valence top, to within 5 meV."]}, "run_times": {"this_property": ["r²SCAN single point with band energies, 5 runs (28 atoms, 48 k-points): from 11 s (bands at 30 k-points) to 77 s (bands at 320 k-points) on 16 vCPUs (AMD EPYC), summing to 3.6 min.", "r²SCAN single point with band energies (28 atoms, 48 k-points, bands at 1 k-point): 14 s on 4 vCPUs (AMD EPYC).", "BoltzTraP2, band interpolation and Boltzmann transport (28 atoms, 12 bands, 300 irreducible k-points): 6 s on 4 vCPUs (AMD EPYC).", "Together these used 60 vCPU-minutes."]}}